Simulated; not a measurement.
{"formula": "NaMo2O2(PO4)(P2O7)", "space_group": "P2_1/c", "property": "band gap", "method": {"name": "HSE06, without phonons or spin–orbit coupling", "program": "dft", "known_error": "In our one test on a magnet of a 4d or 5d metal HSE06's gap was about 2 eV wider than the measured one, and in 44 magnetic insulators of 3d metals it missed by 0.7 eV on average."}, "notes": ["The least direct gap is taken within one spin.", "Excitations within a partly filled d shell can absorb light far below this gap.", "An atomic sphere holds only a third to three quarters of a 4d or 5d ion's spin.", "Coordinates of k are in the reciprocal axes of the conventional cell.", "The remaining notes are on the crystal's structure and ground state.", "The gap in r²SCAN+U may be too narrow, but a U on Mo or W can also open a gap in a crystal that is really a metal.", "r²SCAN+U can choose the wrong magnetic order, or give one to a crystal that really has none.", "A U can give moments to a compound with one d electron that really has none, as it does the metal SrVO₃, and VO₂, whose ions really pair."], "caution": "Some of these results are doubtful; see the notes after them.", "structure": {"cell": {"a": 6.389, "b": 22.419, "c": 8.621, "beta": 126.12}, "sites": [["Na", "4e", 0.0281, 0.1332, 0.207], ["Mo", "4e", 0.252, 0.7082, 0.0375], ["Mo", "4e", 0.4447, 0.0641, 0.7195], ["P", "4e", 0.0208, 0.099, 0.8008], ["P", "4e", 0.3605, 0.2035, 0.5878], ["P", "4e", 0.4677, 0.5823, 0.3455], ["O", "4e", 0.0553, 0.6602, 0.7897], ["O", "4e", 0.0644, 0.2068, 0.4573], ["O", "4e", 0.1319, 0.0581, 0.7256], ["O", "4e", 0.1891, 0.5667, 0.7014], ["O", "4e", 0.1805, 0.7236, 0.4418], ["O", "4e", 0.2439, 0.1113, 0.0238], ["O", "4e", 0.2745, 0.0633, 0.48], ["O", "4e", 0.3107, 0.6243, 0.1789], ["O", "4e", 0.3684, 0.5772, 0.4669], ["O", "4e", 0.4269, 0.1884, 0.4456], ["O", "4e", 0.4532, 0.1539, 0.7379], ["O", "4e", 0.4921, 0.0228, 0.2181], ["O", "4e", 0.4914, 0.238, 0.1889]], "relaxed_in": "r²SCAN+U (U = 2.7 eV on Mo)", "starting_structure": "a measured one from the Crystallography Open Database"}, "values": {"band_gap_eV": 2.9, "gap_type": "indirect", "valence_top_at": "Γ", "conduction_bottom_at": "zone-boundary point k = (0.5, 0, 0)", "least_direct_gap_eV": 3.09, "least_direct_gap_at": "Γ", "sizes_of_the_largest_moments_within_atomic_spheres_μB": {"Mo": 0.42}}, "ground_state": {"method": "r²SCAN+U", "program": "dft", "energy_above_hull_meV_per_atom": 0, "band_gap_eV": 2.34, "magnetic_order": "ferrimagnetic"}, "notes_on_the_results": {"notes": ["Both edges belong to the spin of the positive moments.", "HSE06 can hold up moments and open a false gap in a compound of a 4d or 5d metal that is really a metal, as many ruthenates and molybdates are.", "The remaining notes are on the crystal's structure and ground state.", "Its opposed Mo moments are equal, as in an antiferromagnet, and it counts as ferrimagnetic only because no symmetry relates their sites."]}, "run_times": {"this_property": ["HSE06 single point with band energies (76 atoms, 6 k-points, bands at 6 k-points, spin-polarised): 2.1 min on 32 vCPUs (Intel Xeon)."]}}